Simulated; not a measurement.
{"formula": "ZrRh6In5", "space_group": "Cmmm", "property": "relaxed structure and formation energy", "method": {"name": "r²SCAN", "program": "dft", "known_error": "On alloys and other crystals with few anions or none in our tests, it missed measured formation enthalpies by 0.05 eV per atom and volumes by 1.5% on average. Its competing phases and elements may have used any of our builds. Put on one zero, their energies agreed within 0.13 meV per atom in nine of ten, but about one magnetic run in fifty ended in another state."}, "notes": ["The hull is built from a list of measured and predicted phases of these elements, in the same method. Most of those were relaxed by a learned potential and then loosely by DFT, which in a few left the potential's cell as it was.", "In our tests the cohesive energies of 22 transition metals missed by 0.4 eV per atom on average, and a compound carries its elements' errors in proportion.", "The states at the Fermi level are averaged over about 0.1 eV.", "A label such as Rh1 counts that element's sites, in the structure's order.", "The formation energy is relative to ω-Zr (lower in r²SCAN than its usual form), fcc Rh and tetragonal In.", "Our list of phases has no other structure of this formula, so none was compared."], "values": {"formation_energy_eV_per_atom": -0.636, "energy_above_hull_meV_per_atom": 0, "cohesive_energy_eV_per_atom": 4.83, "band_gap_eV": 0.0, "states_at_fermi_level_per_eV_per_atom": 0.3, "unenhanced_sommerfeld_coefficient_mJ_per_K2_per_mol_of_atoms": 0.7, "density_g_per_cm3": 10.69, "volume_Å3_per_atom": 16.6, "magnetic_order": "none", "dimensions_of_bonding": 3, "is_polar": false, "nearest_neighbours_Å": {"Rh–In": 2.78, "Zr–Rh": 2.78}, "neighbours": {"Zr": "8 Rh at 2.78 Å and 6 In (4 at 3.12 and 2 at 3.40 Å)", "Rh1": "6 In (4 at 2.78 and 2 at 2.79 Å), 2 Zr at 2.78 Å and 4 Rh at 3.12 Å", "Rh2": "1 Zr at 2.78 Å, 7 In (6 at 2.79 and 1 at 2.80 Å) and 4 Rh (2 at 3.12 and 2 at 3.13 Å)", "In1": "8 Rh at 2.79 Å, 4 In at 3.12 Å and 2 Zr at 3.40 Å", "In2": "8 Rh (2 at 2.78 and 6 at 2.79 Å), 2 Zr at 3.12 Å and 2 In at 3.13 Å", "In3": "8 Rh (2 at 2.78, 4 at 2.79 and 2 at 2.80 Å) and 4 In (2 at 3.12 and 2 at 3.14 Å)"}, "lowest_mixture_of_other_formulas": [{"formula": "RhIn", "space_group": "Pm-3m", "share_of_atoms": 0.667, "formation_energy_eV_per_atom": -0.515, "structure_is_from": "the Materials Project"}, {"formula": "Rh2ZrIn", "space_group": "I4/mmm", "share_of_atoms": 0.333, "formation_energy_eV_per_atom": -0.85, "structure_is_from": "OQMD"}], "energy_above_that_mixture_meV_per_atom": -9}, "structure": {"cell": {"a": 4.419, "b": 13.262, "c": 6.801}, "sites": [["Zr", "2a", 0, 0, 0], ["Rh", "4l", 0, 0.5, 0.2493], ["Rh", "8n", 0, 0.1663, 0.2494], ["In", "2d", 0, 0, 0.5], ["In", "4i", 0, 0.3335, 0], ["In", "4j", 0, 0.3343, 0.5]], "relaxed_in": "r²SCAN", "before_relaxation": {"source": "a calculated one from the Alexandria database", "space_group": "Cmmm", "cell": {"a": 4.443, "b": 13.353, "c": 6.904}, "sites": [["Zr", "2a", 0, 0, 0], ["Rh", "4l", 0, 0.5, 0.2484], ["Rh", "8n", 0, 0.1662, 0.2495], ["In", "2d", 0, 0, 0.5], ["In", "4i", 0, 0.3334, 0], ["In", "4j", 0, 0.3341, 0.5]]}}, "notes_on_the_results": {"notes": ["DFT reaches this structure both by itself and after a learned potential has taken the relaxation's first steps. No distortion of lower symmetry was looked for, except any that an order of spins or orbitals brings, so the crystal may be unstable against one.", "No lower state came from starting with parallel spins."]}, "run_times": {"relaxation_and_ground_state": ["The learned potential PET-MAD, first guess at the structure, which DFT may not use (12 atoms): 13 s on 4 vCPUs (AMD EPYC).", "r²SCAN single point, 6 runs (12 atoms): from 11 s (160 k-points, light settings) to 33 s (432 k-points) on 4 vCPUs (AMD EPYC), summing to 1.9 min.", "r²SCAN relaxation, 3 runs (12 atoms, 192 k-points): from 9 s (2 steps) to 38 s (spin-polarised, 8 steps) on 16 vCPUs (AMD EPYC), summing to 80 s.", "r²SCAN relaxation (12 atoms, 72 k-points, 5 steps): 16 s on 4 vCPUs (AMD EPYC).", "r²SCAN single point with band energies (12 atoms, 216 k-points, bands at 214 k-points): 13 s on 16 vCPUs (AMD EPYC).", "Together these used 34 vCPU-minutes."]}}